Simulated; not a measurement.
{"formula": "AgCd3Zr3F20", "space_group": "P6_3/m", "property": "magnetic ground state among collinear orders", "method": {"name": "r²SCAN", "program": "dft", "known_error": "On insulators without a U in our tests, it told rightly whether a magnet has a net moment or is an antiferromagnet in 124 of 135, missed measured ordered moments by 0.4 μB on average, and gave an order to 9 of 22 that really have none. Its competing phases and elements may have used any of our builds. Put on one zero, their energies agreed within 0.13 meV per atom in nine of ten, but about one magnetic run in fifty ended in another state."}, "notes": ["The moments are spins alone, and a site's is that within a sphere whose radius is about 0.4 of its atom's shortest bond."], "caution": "Some of these results are doubtful; see the notes after them.", "structure": {"cell": {"a": 10.575, "c": 8.386}, "sites": [["Ag", "2a", 0, 0, 0.25], ["Cd", "6h", 0.1637, 0.4339, 0.25], ["Zr", "6h", 0.4146, 0.2774, 0.25], ["F", "2b", 0, 0, 0], ["F", "2c", "1/3", "2/3", 0.25], ["F", "6h", 0.0356, 0.8013, 0.25], ["F", "6h", 0.0606, 0.5873, 0.25], ["F", "6h", 0.2797, 0.0551, 0.25], ["F", "6h", 0.5499, 0.1835, 0.25], ["F", "12i", 0.1443, 0.4246, 0.5118]], "relaxed_in": "r²SCAN", "starting_structure": "a measured one from the Crystallography Open Database"}, "values": {"magnetic_order": "antiferromagnetic", "kind_of_order_is_decided_in_this_method": true, "net_moment_μB_per_formula_unit": 0.0, "site_moments_μB": {"Ag": [0.41, -0.41]}, "list_of_orders": [{"order": "spins opposed in all of the Ag–Ag pairs at 4.19 Å and 2/3 at 10.58 Å", "energy_meV_per_magnetic_atom": -70}, {"order": "the ground state's order (spins opposed in all of the Ag–Ag pairs at 4.19 Å and none at 10.58 Å)", "energy_meV_per_magnetic_atom": -70}, {"order": "spins opposed in none of the Ag–Ag pairs at 4.19 Å and 2/3 at 10.58 Å (0.2 μB on Ag)", "energy_meV_per_magnetic_atom": -23}, {"order": "parallel spins (0.2 μB on Ag)", "energy_meV_per_magnetic_atom": -23}, {"order": "no moments", "energy_meV_per_magnetic_atom": 0}]}, "ground_state": {"method": "r²SCAN", "program": "dft", "energy_above_hull_meV_per_atom": 14}, "notes_on_the_results": {"notes": ["By their coarse meshes of k-points, the list's energies can be several meV off.", "Spins are opposed in all of the Ag–Ag pairs at 4.19 Å. The spins form alternating (001) layers, 4.2 Å apart. The pairs that F bridges at over 140° are Ag–F–Ag at 4.19 Å (180°), all opposed.", "This is the lowest state found from ten collinear starts. The list's distances and energies, per Ag, are from rougher runs with fewer k-points, on the structure relaxed from parallel spins. With the full k-points, and relaxed only where that promised a gain, this state lies 46 meV per Ag below parallel spins. Relaxing this order promised next to no gain, so its structure is the one to which the parallel start relaxed. The order that is lowest in the list has no final run to set against this one, so the pattern of the opposed spins is in doubt. In the list, the state at 0 is a metal.", "Without a U, the gap in r²SCAN of a compound with moments on an open d shell can be several times too narrow."]}}